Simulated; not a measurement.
{"formula": "TlAc2PuO8", "space_group": "P2/m", "property": "magnetic ground state among collinear orders", "method": {"name": "r²SCAN", "program": "dft", "known_error": "On compounds of Ce, Yb and the actinides in our tests, it told rightly whether a magnet has a net moment or is an antiferromagnet in 29 of 41, and gave moments to 30 of 43 that have no magnetic order."}, "notes": ["The moments are spins alone, and a site's is that within a sphere whose radius is about 0.4 of its atom's shortest bond.", "A label such as O2 counts that element's sites, in the structure's order.", "The values with spin–orbit coupling rest on a further run, with no atom moved and the spins started along c. All the others leave it out. A small change in an actinide's spin doesn't show that the coupling matters little.", "A partly filled 5f shell has several states in r²SCAN, and a calculation can end in one that is up to 0.1 eV per atom above the lowest, with another gap and another ranking of the magnetic orders.", "The moments on plutonium are the spins alone, without the orbital moment, which opposes the spin and is usually as large or larger. The real moments on plutonium, and their order, may be quite different, or they may vanish.", "r²SCAN puts the filled 5f levels of plutonium too high and the empty ones too low, so the real gap may be much wider than r²SCAN's, as it was by 1.5 to 2 eV in our tests of three dioxides.", "With spin–orbit coupling a gap in r²SCAN is usually too narrow, so it needn't be nearer the real one than the gap without."], "caution": "Some of these results are doubtful; see the notes after them.", "values": {"magnetic_order": "antiferromagnetic", "kind_of_order_is_decided_in_this_method": false, "net_moment_μB_per_formula_unit": 0.0, "site_moments_μB": {"Pu": [1.16, -1.16], "O2": [0.05, -0.05], "O3": [0.07, -0.07]}, "with_spin_orbit": {"sizes_of_spin_moments_μB": {"Pu": 1.05}}, "without_it_on_the_same_k_points": {"sizes_of_spin_moments_μB": {"Pu": 1.16}}, "list_of_orders": [{"order": "the ground state's order (spins opposed in none of the Pu–Pu pairs at 4.37 Å, all at 5.54 Å and all at 8.07 Å)", "energy_meV_per_magnetic_atom": -0.5}, {"order": "spins opposed in none of the Pu–Pu pairs at 4.37 Å, all at 5.54 Å and none at 8.07 Å", "energy_meV_per_magnetic_atom": -0.4}, {"order": "spins opposed in none of the Pu–Pu pairs at 4.37 Å, none at 5.54 Å and all at 8.07 Å", "energy_meV_per_magnetic_atom": 0.0}, {"order": "parallel spins", "energy_meV_per_magnetic_atom": 0}, {"order": "spins opposed in all of the Pu–Pu pairs at 4.37 Å, all at 5.54 Å and all at 8.07 Å", "energy_meV_per_magnetic_atom": 0.4}]}, "structure": {"cell": {"a": 4.371, "b": 8.07, "c": 5.542, "beta": 98.35}, "sites": [["Tl", "1a", 0, 0, 0], ["Ac", "2l", 0.5, 0.2583, 0.5], ["Pu", "1b", 0, 0.5, 0], ["O", "2m", 0.3643, 0, 0.2546], ["O", "2n", 0.3985, 0.5, 0.2112], ["O", "4o", 0.0735, 0.3057, 0.7733]], "relaxed_in": "r²SCAN", "starting_structure": "a calculated one from the Alexandria database"}, "ground_state": {"method": "r²SCAN", "program": "dft", "energy_above_hull_meV_per_atom": 47}, "notes_on_the_results": {"notes": ["By their coarse meshes of k-points, the list's energies can be several meV off.", "The magnetic order is undecided, since the lowest states are too close to rank with confidence. One of them has a net moment of 1.0 μB per formula unit, and the values are for another. Spins are parallel out to 4.37 Å, and opposed in all of the Pu–Pu pairs at 5.54 Å and in all at 6.54 Å. The spins form alternating (011) layers, 4.5 Å apart.", "This is the lowest state found from nine collinear starts. The list's distances and energies, per Pu, are from rougher runs with fewer k-points, on the structure relaxed from parallel spins. With the full k-points, and relaxed only where that promised a gain, this state lies 0.4 meV per Pu below parallel spins. Relaxing this order promised next to no gain, so its structure is the one to which the parallel start relaxed. The gap depends on the order: in r²SCAN and on the same k-points, another state, with a net moment of 1.0 μB per formula unit, has a gap that is 0.12 eV narrower. In the rougher runs, an opposed order at +0.8 meV per Pu has a gap in r²SCAN that is 0.17 eV wider than parallel spins'. The list leaves out further states, from +0.5 up."]}}